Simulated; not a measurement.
{"formula": "MgZr2Rh", "space_group": "P4mm", "property": "optical response and colour of a metal", "method": {"name": "r²SCAN", "program": "dft", "known_error": "In our tests on 21 metals, its reflectance near 633 nm missed the measured one by 4 percentage points in the median, but by 19 to 28 in copper, TiN and AuAl₂, and in an earlier test by 38 in VN."}, "notes": ["The spectrum is that of independent particles, without local fields or spin–orbit coupling. The free electrons' damping isn't calculated, but taken as 0.1 eV. The transitions between bands are smeared by 0.1 eV, and their lifetimes, which would smooth peaks and dips, are left out.", "A reflectance is a flat surface's at normal incidence, and the colour is that of its mirror reflection in daylight. They and ε are means over polarisations. The film is free-standing and has that mean ε, and the sunlight is AM1.5G. The sphere is far smaller than the wavelength, and a value for a range is a mean over photon energy.", "The lowest plasmon is taken as the first energy at which ε₁ rises through zero with an ε₂ under 2, or under 5 if that zero is sharp. The strongest peak of energy loss can lie far higher. Over 8 eV ε₁ often grazes zero, so the plasmon can be many eV wide, and another zero could have counted. Its energy hasn't been tested against measurement."], "structure": {"cell": {"a": 3.251, "c": 7.445}, "sites": [["Mg", "1a", 0, 0, 0], ["Zr", "1a", 0, 0, 0.4146], ["Zr", "1b", 0.5, 0.5, 0.6974], ["Rh", "1b", 0.5, 0.5, 0.2122]], "relaxed_in": "r²SCAN", "starting_structure": "a calculated one from the Alexandria database"}, "values": {"unscreened_plasma_energy_of_free_electrons_eV": 3.56, "least_unscreened_plasma_energy_over_polarisations_eV": 3.3, "polarisation_of_plasmon_and_onset": "across c", "lowest_plasmon_eV": 13.85, "interband_onset_eV": null, "reflectance_percent": {"450 nm": 52, "550 nm": 57, "633 nm": 55, "650 nm": 57}, "permittivity_at_633_nm": {"ε1": -2.2, "ε2": 19}, "interband_ε2": {"0.5 eV": 51, "0.75 eV": 48, "1 eV": 42, "1.25 eV": 41, "1.5 eV": 36, "2 eV": 19, "3 eV": 16, "5 eV": 7.6}, "plasmonic_quality_−ε1/ε2_at_633_nm": 0.12, "colour_CIELAB": {"L*": 79, "a*": -3, "b*": 3, "C*": 4}, "sunlight_absorbed_by_an_opaque_piece_percent": 40, "daylight_through_a_10_nm_film_percent": 21, "width_of_hyperbolic_range_eV": 0.0, "absorption_of_a_small_sphere_in_water_um2_per_um3": {"400 to 700 nm": 15, "700 to 1350 nm": 3.9}, "mean_interband_ε2_from_800_to_2500_nm": 43}, "ground_state": {"method": "r²SCAN", "program": "dft", "energy_above_hull_meV_per_atom": 26, "magnetic_order": "none"}, "notes_on_the_results": {"notes": ["The free electrons' plasma energy is 3.56 eV (3.7 across c and 3.3 along c). The plasmon is given for light polarised across c, where the crystal conducts best. That polarisation's ε₁ first rises through zero at 0.64 eV, but with an ε₂ of 51 that is too damped to count as a plasmon. The lowest zero that is sharp, or has little loss, is the plasmon at 13.85 eV.", "Up to 8 eV, the mean ε₂ of the transitions between bands has a local peak of 53 at 0.5 eV. For light polarised across c, the ε₂ of the transitions between bands is already over 1 at 0.3 eV, the lowest energy that is looked at, so no onset is given. A clear window, in which it stays under 1 just above the plasmon, is looked for only where the plasmon lies under 5 eV.", "At 633 nm, depending on the polarisation, it reflects 54% across c and 57% along c, a contrast of 3 points.", "Between 0.5 and 5 eV, a small sphere of it in water absorbs with its most prominent peak at 4.06 eV, where its cross-section for each volume is 51 μm² per μm³ and ε is −1.6 + 5.9i for the polarisation that absorbs most. By 5 eV that cross-section has risen further, to 72. The sphere's plasmon needs ε₁ near −3.5 and a small ε₂.", "From 4.14 eV to 4.52 eV, ε₁ is negative for one polarisation and positive for another, and that is the widest of several such stretches. But to count as hyperbolic it has to be larger in size than ε₂ in both, and no such range is 0.05 eV wide. Within that stretch it comes nearest at 4.30 eV, where ε is −3.5 + 12i across c and 2.6 + 8.7i along c."]}, "run_times": {"this_property": ["r²SCAN single point with independent-particle optics (4 atoms, 726 k-points, 363-point k-mesh for the optics, 66 bands, k·p interpolation between the k-points): 38 s on 4 vCPUs (AMD EPYC)."]}}